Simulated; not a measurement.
{"formula": "C12H10BiBr3N2", "space_group": "P-1", "property": "refractive index and optical absorption", "method": {"name": "r²SCAN+rVV10 by independent particles, moved to HSE06's gap, without excitons, local fields, phonons or spin–orbit coupling", "program": "dft", "known_error": "In our tests on 54 crystals with direct gaps over 1.2 eV, it missed the refractive index measured below the gap by 3% on average, while Abbe numbers were about a quarter too high, and absorption near the edge was often only half the measured."}, "notes": ["Local fields would lower the index and the absorption most for light polarised perpendicular to its chains. If p, d or f levels of Bi form a band edge, spin–orbit coupling mixes them, which can brighten a weak or forbidden transition, though not one that parity forbids, and can shrink the spread between polarisations.", "The onsets share the error of HSE06's gap. In our tests on 150 semiconductors to which it gave 1 to 4 eV, HSE06 missed the measured gap by 0.3 eV on average, and was up to about 1 eV too narrow in ionic ones.", "Coordinates of k are in the reciprocal axes of the conventional cell."], "caution": "Some of these results are doubtful; see the notes after them.", "structure": {"cell": {"a": 9.042, "b": 9.17, "c": 10.034, "alpha": 77.6, "beta": 65.06, "gamma": 75.39}, "sites": [["N", "2i", 0.0991, 0.1455, 0.2057], ["N", "2i", 0.2596, 0.227, 0.7429], ["H", "2i", 0.0568, 0.6744, 0.8584], ["H", "2i", 0.0992, 0.5201, 0.1286], ["H", "2i", 0.1686, 0.3913, 0.606], ["H", "2i", 0.2646, 0.98, 0.2729], ["H", "2i", 0.3203, 0.5834, 0.6027], ["H", "2i", 0.3292, 0.5835, 0.1434], ["H", "2i", 0.3654, 0.0767, 0.8777], ["H", "2i", 0.4314, 0.1573, 0.2685], ["H", "2i", 0.472, 0.7476, 0.1162], ["H", "2i", 0.509, 0.338, 0.3131], ["C", "2i", 0.0531, 0.2938, 0.1674], ["C", "2i", 0.14, 0.4011, 0.1606], ["C", "2i", 0.2336, 0.1005, 0.2395], ["C", "2i", 0.2493, 0.3655, 0.6664], ["C", "2i", 0.2793, 0.3564, 0.1979], ["C", "2i", 0.3258, 0.2009, 0.2374], ["C", "2i", 0.3346, 0.4719, 0.6647], ["C", "2i", 0.3599, 0.1901, 0.8175], ["C", "2i", 0.3654, 0.4715, 0.1953], ["C", "2i", 0.4376, 0.4362, 0.744], ["C", "2i", 0.4503, 0.2893, 0.8205], ["C", "2i", 0.4775, 0.4488, 0.2564], ["Bi", "2i", 0.0812, 0.0422, 0.7582], ["Br", "2i", 0.0534, 0.7502, 0.4162], ["Br", "2i", 0.2061, 0.8257, 0.978], ["Br", "2i", 0.3334, 0.8928, 0.5422]], "relaxed_in": "r²SCAN+rVV10", "starting_structure": "a measured one from the Crystallography Open Database"}, "values": {"refractive_index_at_long_wavelengths": 2.03, "electronic_permittivity": 4.1, "refractive_index_at_589_nm": 2.15, "refractive_index_at_589_nm_by_polarisation": {"at 44° from c": 1.89, "at 40° from b": 2.13, "at 26° from a": 2.4}, "birefringence_at_long_wavelengths": 0.374, "birefringence_at_589_nm": 0.517, "abbe_number": 9.0, "onset_of_direct_absorption_at_1_per_μm_eV": 3.08, "onset_above_band_gap_eV": 0.12, "onset_of_direct_absorption_at_10_per_μm_eV": 3.25, "direct_absorption_at_589_nm_per_μm": 0, "efficiency_of_an_ideal_solar_cell_0.5_μm_thick_by_direct_absorption_percent": 3.5}, "ground_state": {"method": "r²SCAN+rVV10", "program": "dft", "energy_above_hull_meV_per_atom": 207, "magnetic_order": "none"}, "notes_on_the_results": {"notes": ["Every transition is moved up by 0.66 eV, which makes the least direct gap 3.08 eV, as in HSE06. The band gap in HSE06 is 2.97 eV, and without phonons nothing is absorbed between the two.", "The transition across r²SCAN+rVV10's least direct gap, at a point near k = (0.22, −0.01, 0.39), is weak: its Kane energy 2|p|²/m is 0.43 eV, as a mean over polarisations. The first transition at that point whose mean Kane energy is 1 eV or more lies 0.30 eV higher.", "Some polarisation reaches 1 per μm at 3.08 eV, and at 3.56 eV all of them do, a spread of 0.48 eV. The first polarisation lies at 38° from a and the last at 32° from c, 85° apart.", "Up to 10 eV, the mean ε₂, smoothed, has peaks of 4.8 at 3.6 eV, 3.7 at 4.8 eV and 5.6 at 6.1 eV.", "Sunlight (AM1.5G) offers 2.0 mA/cm² above the band gap of 2.97 eV, of which a film 500 nm thick on a mirror, with no reflection at its front, absorbs 1.4 by direct transitions. With only the radiative loss of a perfect absorber with that gap, a film's efficiency would be 3.5%.", "Spin–orbit coupling, which is left out, narrows the least direct gap by 0.09 eV, and may move the onsets by as much.", "The remaining notes are on the crystal's structure and ground state.", "Spin–orbit coupling narrows the gap in r²SCAN+rVV10 little, if at all. In our tests on such compounds of Pb, Bi or Po, that gap was typically 20 to 30% narrower than HSE06's, which may itself be too wide."]}, "run_times": {"this_property": ["HSE06 single point with band energies (56 atoms, 12 k-points, bands at 7 k-points): 65 s on 32 vCPUs (AMD EPYC).", "r²SCAN+rVV10 single point with independent-particle optics, 2 runs (56 atoms, 3×3×3 k-mesh): 45 s (1 k-point for the optics, 77 empty bands) and 9.4 min (159 empty bands) on 16 vCPUs (AMD EPYC).", "Together these used 3.3 vCPU-hours."]}}